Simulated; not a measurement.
{"formula": "K6NbTlAs4", "space_group": "Pnma", "property": "band gap", "method": {"name": "HSE06, without phonons or spin–orbit coupling, but for the values that name the coupling", "program": "dft", "known_error": "In our tests on 150 semiconductors to which it gave 1 to 4 eV, HSE06 missed the measured gap by 0.3 eV on average, and was up to about 1 eV too narrow in ionic ones."}, "notes": ["HSE06's band edges were sought on its k-mesh, at points where the ground state's bands lie at or near their edges, and where its own levels pointed to a narrower gap. So a place that symmetry doesn't fix is usually taken from those bands, and is only rough.", "The change that spin–orbit coupling makes to the gap is from HSE06 made self-consistent with it.", "Coordinates of k are in the reciprocal axes of the conventional cell."], "structure": {"cell": {"a": 18.87, "b": 10.43, "c": 7.497}, "sites": [["K", "4c", 0.0035, 0.25, 0.0682], ["K", "4c", 0.1555, 0.25, 0.297], ["K", "8d", 0.0783, 0.0242, 0.7181], ["K", "8d", 0.242, 0.5409, 0.4888], ["Nb", "4c", 0.3317, 0.25, 0.5992], ["Tl", "4c", 0.4487, 0.25, 0.9491], ["As", "4c", 0.2062, 0.25, 0.7004], ["As", "4c", 0.3321, 0.25, 0.2711], ["As", "8d", 0.101, 0.5553, 0.2086]], "relaxed_in": "r²SCAN+rVV10", "starting_structure": "a measured one from the Crystallography Open Database"}, "values": {"band_gap_eV": 1.79, "gap_type": "indirect", "valence_top_at": "near k = (0, 0.5, 0.43)", "conduction_bottom_at": "near k = (0, 0, 0.23)", "least_direct_gap_eV": 1.84, "least_direct_gap_at": "near k = (0, 0, 0.3)", "band_gap_with_spin_orbit_eV": 1.75, "least_direct_gap_with_spin_orbit_eV": 1.78}, "ground_state": {"method": "r²SCAN+rVV10", "program": "dft", "energy_above_hull_meV_per_atom": 0, "band_gap_eV": 1.49, "band_gap_with_spin_orbit_eV": 1.45, "magnetic_order": "none"}, "run_times": {"this_property": ["HSE06 single point with band energies, 2 runs (48 atoms, 4 k-points): 65 s (bands at 3 k-points) and 3.0 min (bands at 10 k-points) on 32 vCPUs (Intel Xeon).", "HSE06+SOC single point with band energies (48 atoms, 4 k-points, bands at 3 k-points): 17 min on 32 vCPUs (Intel Xeon).", "Together these used 11 vCPU-hours."]}}